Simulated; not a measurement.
{"formula": "Ca2CoVO6", "space_group": "P2_1/m", "property": "altermagnetism and spin splitting", "method": {"name": "r²SCAN+U (U = 2.3 eV on Co and 1 eV on V)", "program": "dft", "known_error": "Its classing of a given order agreed with a second analysis for all 137 antiferromagnets in our tests, so it is as sure as the calculated order and structure."}, "notes": ["These values belong to the calculated collinear order, which may well not be the real one, and another order would have others.", "The remaining notes are on the crystal's structure and ground state.", "In our tests on oxides, the gap in r²SCAN with a U missed measured ones by 0.5 eV on average, and was about as often too wide as too narrow.", "r²SCAN+U can choose the wrong magnetic order, or give one to a crystal that really has none."], "values": {"is_altermagnet": false, "largest_spin_moment_within_a_sphere_μB": 2.91, "best_other_order_less_best_altermagnet_meV_per_magnetic_atom": -19}, "structure": {"cell": {"a": 5.341, "b": 7.397, "c": 5.45, "beta": 90.12}, "sites": [["Ca", "2e", 0.0107, 0.25, 0.4508], ["Ca", "2e", 0.4915, 0.25, 0.955], ["Co", "2a", 0, 0, 0], ["V", "2d", 0.5, 0, 0.5], ["O", "2e", 0.5793, 0.25, 0.5199], ["O", "2e", 0.9288, 0.25, 0.0133], ["O", "4f", 0.2223, 0.0391, 0.6972], ["O", "4f", 0.3047, 0.0414, 0.2227]], "relaxed_in": "r²SCAN+U (U = 2.3 eV on Co and 1 eV on V)", "starting_structure": "a calculated one from the Open Quantum Materials Database"}, "ground_state": {"method": "r²SCAN+U", "program": "dft", "energy_above_hull_meV_per_atom": 88, "magnetic_order": "antiferromagnetic", "kind_of_order_is_decided_in_this_method": false}, "notes_on_the_results": {"notes": ["In the calculated order, spins are opposed in all of the Co–Co pairs at 3.70 Å and in all at 5.34 Å. The real crystal's pattern can be another.", "It isn't an altermagnet, since a translation takes one spin's atoms to the other's, which makes the two spins' bands the same at every k-point. Of the orders that were searched, the best altermagnet lies 19 meV per Co higher. That compares the best order of each sort on the structure and k-points of the search's rougher runs, and so leaves out what each gains by relaxing."]}}